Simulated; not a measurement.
{"formula": "SmOCl", "space_group": "P4/nmm", "property": "Seebeck coefficient against doping and temperature", "of": {"carriers": "electrons"}, "method": {"name": "Boltzmann equation at a constant relaxation time, on HSE06's bands without spin–orbit coupling, as our own script fitted them to its levels and r²SCAN's", "program": "Our DFT code and BoltzTraP2 26.3.1", "known_error": "In our only tests with gaps over 1 eV in r²SCAN, on three oxides and TiCoSb, whose gaps reach 2.2 eV, it fell short of all 14 measured coefficients, typically by a third. Those tests were with spin–orbit coupling."}, "notes": ["BoltzTraP2 interpolated the bands from 237 k-points that symmetry leaves distinct, and misses further points near the edges by about 2 meV.", "Each mass is that of one parabolic band with as many electrons and the same conductivity or Seebeck coefficient.", "The values without an axis are for grains of all orientations side by side.", "While one sign of carrier conducts, the coefficient depends on how the relaxation time changes with energy, and not on its length. The second set of values has scattering in proportion to the density of states, which in doped crystals missed measurements by more, nearly always falling short, and sometimes had the wrong sign.", "Doping only moves the Fermi level in the static crystal's bands, which is crude at 10²¹ per cm³. Phonon drag and polarons are left out, and whether the crystal can be so doped or so heated isn't calculated.", "The remaining notes are on the crystal's structure and ground state.", "Sm is calculated as trivalent, with its 4f electrons held in the core, so their moment and levels are left out. Its PAW file is pslibrary's, regenerated with an added f projector that was set by agreement with VASP.", "Sm's empty 4f level may really lie below the conduction band, and narrow the gap.", "The gap in r²SCAN is usually too narrow, unless a real 4f level lies inside it."], "caution": "Some of these results are doubtful; see the notes after them.", "values": {"net_doping_per_cm3": [1e+18, 1e+19, 1e+20, 1e+21], "seebeck_coefficient_microvolt_per_K": {"300 K": [-407, -216, -69, null], "600 K": [-496, -301, -127, -96], "900 K": [-562, -365, -188, -133]}, "seebeck_coefficient_with_scattering_by_density_of_states_microvolt_per_K": {"300 K": [-360, -175, -46, null], "600 K": [-449, -255, -90, 49], "900 K": [-502, -306, -126, 16]}, "seebeck_coefficient_by_axis_microvolt_per_K": {"a": {"300 K": [-407, -216, -69, null], "600 K": [-497, -301, -127, -101], "900 K": [-562, -366, -189, -134]}, "c": {"300 K": [-407, -215, -68, null], "600 K": [-496, -300, -127, -77], "900 K": [-560, -363, -185, -128]}}, "conductivity_over_relaxation_time_1e18_per_ohm_m_s": {"300 K": [0.056, 0.56, 5.5, null], "600 K": [0.055, 0.55, 5.4, 37], "900 K": [0.053, 0.52, 5.0, 33]}, "conductivity_over_relaxation_time_by_axis_1e18_per_ohm_m_s": {"a": {"300 K": [0.063, 0.63, 6.2, null], "600 K": [0.062, 0.62, 6.1, 44], "900 K": [0.059, 0.59, 5.7, 38]}, "c": {"300 K": [0.042, 0.42, 4.0, null], "600 K": [0.041, 0.41, 4.0, 25], "900 K": [0.039, 0.39, 3.7, 23]}}, "fermi_level_above_the_conduction_band_bottom_eV": {"300 K": [-0.06, 0.01, 0.15, null], "600 K": [-0.17, -0.04, 0.13, 0.48], "900 K": [-0.3, -0.12, 0.1, 0.42]}, "conductivity_mass_in_electron_masses": {"300 K": [0.5, 0.5, 0.52, null], "600 K": [0.51, 0.51, 0.52, 0.75], "900 K": [0.54, 0.54, 0.56, 0.85]}, "seebeck_mass_in_electron_masses": {"300 K": [0.51, 0.51, 0.51, null], "600 K": [0.51, 0.51, 0.52, 1.7], "900 K": [0.57, 0.57, 0.62, 1.7]}, "highest_power_factor_over_relaxation_time_1e10_W_per_m_K2_s": {"300 K": 6.1, "600 K": 34, "900 K": 59}, "doping_at_that_power_factor_per_cm3": {"300 K": 7e+20, "600 K": 1e+21, "900 K": 1e+21}, "seebeck_coefficient_at_that_power_factor_microvolt_per_K": {"300 K": -43, "600 K": -96, "900 K": -133}, "with_a_coefficient_of_at_least_100_microvolt_per_K": {"highest_power_factor_over_relaxation_time_1e10_W_per_m_K2_s": {"300 K": 3.0, "600 K": 8.7}, "doping_at_that_power_factor_per_cm3": {"300 K": 3e+19, "600 K": 1e+20}, "seebeck_coefficient_at_that_power_factor_microvolt_per_K": {"300 K": -136, "600 K": -118}}, "gap_of_these_bands_eV": 6.2}, "structure": {"origin_choice": 2, "cell": {"a": 3.985, "c": 6.743}, "sites": [["Sm", "2c", 0.25, 0.25, 0.1719], ["O", "2a", 0.75, 0.25, 0], ["Cl", "2c", 0.25, 0.25, 0.6285]], "relaxed_in": "r²SCAN", "starting_structure": "a measured one from the Crystallography Open Database"}, "ground_state": {"method": "r²SCAN", "program": "our DFT code", "energy_above_hull_meV_per_atom": 0, "magnetic_order_without_4f_moments": "none"}, "notes_on_the_results": {"notes": ["The bands are r²SCAN's, corrected by a fit to HSE06's own levels at 60 k-points. Near the edges the fit misses a point that is left out of it by about 5 meV, on average.", "The bands have a gap of 6.20 eV, against a gap of 5.34 eV in r²SCAN. The 4f electrons of Sm are held in the core. That leaves out their moments, which would scatter the carriers, and their levels, which may lie in the gap and trap them.", "Within 0.3 eV of their bottom, the conduction bands have minima at Γ (one valley).", "These bands leave out spin–orbit coupling, which our DFT code can't give with the PAW files that we made to hold 4f in the core. It would change the coefficient wherever it splits or moves a band's edge. In VASP's r²SCAN, the bands have a gap of 5.26 eV with it, and a gap of 5.32 eV without.", "A null Seebeck coefficient at one doping is where the Fermi level would lie over 0.5 eV beyond the gap, which wasn't calculated.", "The highest power factor is sought among the dopings of 10¹⁷ to 10²¹ per cm³ that give the coefficient the carriers' own sign, and leave the Fermi level within 0.5 eV of the gap. At 300, 600 and 900 K it is still rising at one of those limits. At 300 and 600 K its coefficient is under 100 μV/K in size, so the carriers' own conduction of heat would leave a poor thermoelectric.", "The remaining notes are on the crystal's structure and ground state.", "Only estimates put some other structures of this formula higher, so one may still be lower. They rest partly on a stored DFT result in VASP's r²SCAN, shifted by a fit to the scale of our DFT code's r²SCAN, and partly on a structure that a learned potential relaxed, and DFT didn't."]}, "run_times": {"this_property": ["Our DFT code, r²SCAN single point with band energies, 5 runs (6 atoms, 96 k-points): from 7 s (bands at 12 k-points) to 13 s (bands at 85 k-points) on 4 vCPUs (Intel Xeon), summing to 47 s.", "Gaussian-process model of a hybrid's correction to the bands, 3 runs: 1 to 2 s each on 4 vCPUs (AMD EPYC), summing to 5 s.", "Our DFT code, HSE06 single point with band energies, 2 runs (6 atoms, 75 k-points, light settings): 74 s (bands at 20 k-points) and 2.0 min (bands at 28 k-points) on 16 vCPUs (AMD EPYC).", "BoltzTraP2, band interpolation and Boltzmann transport (6 atoms, 10 bands, 237 irreducible k-points): 6 s on 4 vCPUs (AMD EPYC).", "BoltzTraP2, band interpolation and search for valleys (6 atoms, 10 bands, 237 irreducible k-points): 4 s on 4 vCPUs (AMD EPYC).", "Together these used 56 vCPU-minutes."]}}